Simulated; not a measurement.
{"formula": "Ag4SiO4", "space_group": "P4_2/n", "property": "point defect", "of": {"defect": "Si vacancy"}, "method": {"name": "r²SCAN supercell at one k-point, searched from several starting structures in PBEsol, corrected for its size, and set against HSE06's band edges", "program": "VASP 6.6.1, with our DFT code for the band edges and the permittivity, and pydefect 0.10.1 for the correction", "known_error": "This sort of defect wasn't checked systematically, but donors' levels deeper than 0.1 eV were 0.4 eV from measured ones on average, and anion vacancies' 0.6 eV; formation energies were 0.5 eV off for Schottky and Frenkel pairs, nearly all in halides, and a like calculation of neutral oxygen vacancies was 0.8 eV off."}, "notes": ["Charges from +2 to −4 were calculated, in a supercell of 72 atoms whose images lie 10.5 Å apart. There, at one mean-value k-point, away from Γ, VASP relaxed 54 defect structures with PBEsol, and then, with r²SCAN, the best at each charge that the defect held. A relaxation stops, often at its first step in the second functional, once it is predicted to gain under 4 meV more in the first or 8 meV in the second, and that gain is counted. One that runs out of steps may have up to 50 meV left. The size correction (after Kumagai and Oba) uses a static permittivity of 8.6 to 9.1 by axis.", "The remaining notes are on the crystal's structure and ground state.", "r²SCAN puts Cu's and Ag's filled d levels too high, so such a compound's gap is typically 0.8 to 1.5 eV too narrow, and can close."], "caution": "Some of these results are doubtful; see the notes after them.", "values": {"host_band_gap_eV": 1.85, "stable_charges": [1, -2, -3], "further_charges_may_be_stable": true, "transition_levels": [{"charges": "+1/-2", "above_valence_band_eV": 0.7, "below_conduction_band_eV": 1.15}, {"charges": "-2/-3", "above_valence_band_eV": 1.7, "below_conduction_band_eV": 0.15}], "formation_energy_with_fermi_level_at_valence_band_top_eV": {"+1": 3.4, "0": 4.13, "-1": 4.96, "-2": 5.5, "-3": 7.2, "-4": 9.64}, "formation_energy_with_fermi_level_in_mid_gap_eV": 3.65, "growth_for_these_energies": {"chemical_potentials_from_elements_at_0_K_eV": {"Si": -8.22}, "in_equilibrium_with": ["solid SiO₂ from the Materials Project", "solid Ag₃O from the Materials Project"]}, "unpaired_electrons": {"+1": 1, "-2": 0, "-3": 1}, "capture_of_a_carrier": {"charge_before": -1, "captures": "electron", "zero_phonon_line_eV": 1.31, "relaxation_energy_eV": 0.14, "mean_phonon_energy_meV": null, "huang_rhys_factor": null, "classical_barrier_to_nonradiative_capture_eV": null, "emission_peak_if_radiative_eV": 1.17, "emission_width_at_300_K_eV": 0.2}}, "structure": {"origin_choice": 2, "cell": {"a": 7.415, "c": 4.758}, "sites": [["Ag", "8g", 0.0733, 0.6389, 0.208], ["Si", "2a", 0.25, 0.25, 0.25], ["O", "8g", 0.0794, 0.1871, 0.0549]], "relaxed_in": "r²SCAN", "starting_structure": "a measured one from the Crystallography Open Database"}, "ground_state": {"method": "r²SCAN", "program": "our DFT code", "energy_above_hull_meV_per_atom": 0, "magnetic_order": "none"}, "notes_on_the_results": {"notes": ["Aligned by the mean electrostatic potential, HSE06's valence-band top lies 0.68 eV below r²SCAN's, and its conduction-band bottom 0.20 eV above r²SCAN's, whose gap is 0.97 eV with the supercell's settings. Unless it is said below, a deep level stays put while those edges move, so its depth changes by that edge's shift.", "The level (+1/−2) takes more than one electron at once (negative U), and there the charge 0 lies 0.02 eV higher and −1 lies 0.16 eV higher.", "At a charge of −3, with one unpaired electron and 60% of the atoms' spin on one Ag and two O, one Ag atom nearby moves 3.3 Å, into the empty site, and then has 4 O at 2.08 to 2.30 Å. At a charge of −2, one Ag atom nearby moves 3.3 Å, into the empty site, and then has 4 O at 1.97 to 2.21 Å. At a charge of +1, with one unpaired electron and 46% of the atoms' spin on one O, one O atom nearby moves 1.4 Å, into the empty site, and then has 2 O at 1.43 to 1.46 Å.", "At a charge of +2 it or the atoms near it can rearrange, but the best such structure that was found misses being stable by 0.15 eV where it comes nearest: one O atom nearby moves 1.3 Å, into the empty site, and then has 2 O at 1.35 to 1.53 Å, while one other O atom moves 1.3 Å towards the site, and 4 atoms have between them formed 3 O–O bonds of 1.35 to 1.53 Å.", "By these energies the crystal can't form from O₂ at 1000 K and 1 bar (−1.10 eV for O), so the growth that needs the least of that gas is taken, whether or not it is the best.", "At a charge of −1 the defect can capture an electron from the conduction-band bottom, which frees 1.31 eV. The atoms then move, by 1.5 amu^½ Å in mass-weighted distance, and give 0.14 eV to phonons, so the emission peaks at 1.17 eV. Of that relaxation, 0.12 eV is the correction for the cell's size, mostly for the ions' polarisation beyond it. The motion and its forces are only those within the cell. They relax too little within the cell for the phonons' energy to be told from noise, but by a classical estimate the band is 0.20 eV wide at half its height at 300 K. As it came, that energy is 56 meV, for a Huang–Rhys factor of 2.5, which is only for information. The two states' parabolas cross 2.5 eV up, which is the classical barrier to capture without light. Any error in HSE06's gap passes into these energies. This capture is at the level (−1/−2), 0.54 eV above the valence-band top and 1.31 eV below the conduction-band bottom. That isn't among the levels above, since the state at a charge of −1 misses being stable by 0.16 eV where it comes nearest. In that state, with one unpaired electron, one Ag atom nearby moves 3.3 Å, into the empty site, and then has 4 O at 1.97 to 2.22 Å. With so little relaxation the barrier can't be told from noise either. In our tests in GaN, this method's emission peaks were 0.15 to 0.9 eV too low.", "At a charge of −2 or above, the vacancy's holes can bond the anions around it in many ways. So further starting structures brought those anions together, or moved one towards the empty site. The most promising new structures, if any, were also relaxed in r²SCAN, and count where it finds them clearly lower. A still lower one isn't ruled out. That near the conduction-band bottom, and at so high a charge, (−2/−3) may not lie in the gap at all, given the error of the correction for the cell's size. Not every starting structure settled in the search for a distortion that traps a hole at a charge of −2, so a lower state at a charge of −1 may have been missed.", "The closed shell at a charge of −4 didn't come out stable, but may be, since in r²SCAN the size correction and the valence-band top's move to HSE06's come to over two thirds of its level's height.", "These numbers aren't settled, and are only for information. With the Fermi level at the valence-band top, the formation energy came out at 3.56 eV at a charge of +2.", "At a charge of −4, where it isn't stable, the last carriers may be the band's own, which only so small a cell holds near the defect. The size correction reaches 3.6 eV, so the energy at a charge of −3 and −4 is less sure. The level (−2/−3) lies inside r²SCAN's own conduction band, and would leave the gap if it moved with that edge to HSE06's. At a charge of −3 and −2 it has in effect become Ag on Si's site beside a vacancy of Ag. No barrier to that change was calculated, so a plain vacancy may persist, with other levels. Only the nearest neighbours are listed, so longer bonds may be left out."]}, "run_times": {"this_property": ["Our DFT code, r²SCAN single point (18 atoms, 45 k-points): 9 s on 4 vCPUs (AMD EPYC).", "Our DFT code, HSE06 single point with band energies (18 atoms, 54 k-points, bands at 2 k-points): 82 s on 16 vCPUs (AMD EPYC).", "Our DFT code, r²SCAN single point with band energies (18 atoms, 64 k-points, bands at 4 k-points): 10 s on 4 vCPUs (AMD EPYC).", "Our DFT code, r²SCAN DFPT Γ-point phonons, permittivity and Born charges with their ground state (18 atoms, 90 k-points, further k-points of its own for the field's response): 4.6 min on 4 vCPUs (Intel Xeon 6975P-C).", "pydefect, finite-size charge corrections, 55 runs: 2 to 3 s each on 4 vCPUs, summing to 2.1 min.", "Its runs, timed or not, include those on the perfect crystal, and any on an element, but not those behind its hull of competing phases."]}}